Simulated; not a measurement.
{"formula": "Cr2RhTe4", "space_group": "Fdd2", "property": "relaxed structure and formation energy", "method": {"name": "r²SCAN", "program": "dft", "known_error": "On magnetic metals in our tests, it missed measured formation enthalpies by 0.08 eV per atom and volumes by 2% on average. Its competing phases and elements may have used any of our builds. Put on one zero, their energies agreed within 0.13 meV per atom in nine of ten, but about one magnetic run in fifty ended in another state."}, "notes": ["A learned potential took the relaxation's first steps, and DFT finished it. No distortion of lower symmetry was looked for, except any that an order of spins or orbitals brings, so the crystal may be unstable against one.", "The values with spin–orbit coupling rest on a further run, with no atom moved and the spins started along c. All the others leave it out.", "The hull is built from a list of measured and predicted phases of these elements, in the same method. Most of those were relaxed by a learned potential and then loosely by DFT, which in a few left the potential's cell as it was.", "In our tests the cohesive energies of 22 transition metals missed by 0.4 eV per atom on average, and a compound carries its elements' errors in proportion.", "The states at the Fermi level are averaged over about 0.1 eV.", "A label such as Te1 counts that element's sites, in the structure's order.", "Our list of phases has no other structure of this formula, so none was compared.", "r²SCAN can give a metal moments that are too large, or that the real one lacks, and can choose the wrong order."], "structure": {"cell": {"a": 11.908, "b": 13.962, "c": 8.101}, "sites": [["Cr", "16b", 0.011, 0.243, 0], ["Rh", "8a", 0, 0, 0.2318], ["Te", "16b", 0.1198, 0.0869, 0.4951], ["Te", "16b", 0.1206, 0.3294, 0.2566]], "relaxed_in": "r²SCAN", "before_relaxation": {"source": "a calculated one from the Alexandria database", "space_group": "Fdd2", "cell": {"a": 11.748, "b": 14.004, "c": 8.083}, "sites": [["Cr", "16b", 0.0086, 0.2423, 0], ["Rh", "8a", 0, 0, 0.2331], ["Te", "16b", 0.1197, 0.0858, 0.4974], ["Te", "16b", 0.1201, 0.3305, 0.2526]]}}, "values": {"formation_energy_eV_per_atom": -0.394, "energy_above_hull_meV_per_atom": 57, "cohesive_energy_eV_per_atom": 3.46, "band_gap_eV": 0.0, "states_at_fermi_level_per_eV_per_atom": 0.34, "unenhanced_sommerfeld_coefficient_mJ_per_K2_per_mol_of_atoms": 0.81, "density_g_per_cm3": 7.07, "volume_Å3_per_atom": 24.05, "magnetic_order": "ferromagnetic", "kind_of_order_is_decided_in_this_method": true, "net_moment_μB_per_formula_unit": 7.0, "formation_energy_with_spin_orbit_eV_per_atom": -0.386, "band_gap_with_spin_orbit_eV": 0.0, "states_at_fermi_level_with_spin_orbit_per_eV_per_atom": 0.36, "dimensions_of_bonding": 3, "is_polar": true, "nearest_neighbours_Å": {"Rh–Te": 2.63, "Cr–Te": 2.68}, "neighbours": {"Cr": "6 Te at 2.68 to 2.84 Å and 1 Rh at 3.11 Å [CrTe₆ octahedron, angles 83 to 98°]", "Rh": "6 Te (2 at 2.63, 2 at 2.76 and 2 at 2.84 Å) and 2 Cr at 3.11 Å [RhTe₆ octahedron, angles 83 to 93°]", "Te1": "2 Rh at 2.76 and 2.84 Å and 3 Cr (2 at 2.83 and 1 at 2.84 Å)", "Te2": "1 Rh at 2.63 Å and 3 Cr (1 at 2.68, 1 at 2.71 and 1 at 2.74 Å)"}, "lowest_mixture_of_other_formulas": [{"formula": "Cr3Te4", "space_group": "C2/m", "share_of_atoms": 0.667, "formation_energy_eV_per_atom": -0.462, "structure_is_from": "the Materials Project"}, {"formula": "Rh3Te4", "space_group": "C2/m", "share_of_atoms": 0.333, "formation_energy_eV_per_atom": -0.429, "structure_is_from": "the Materials Project"}], "energy_above_that_mixture_meV_per_atom": 57}, "notes_on_the_results": {"notes": ["Through its 6 Te, Cr shares a face with 1 Rh, edges with 2 Cr and 2 Rh, and corners with 8 Cr (Cr–Te–Cr 128 to 132°) and 2 Rh. Through its 6 Te, Rh shares faces with 2 Cr, edges with 4 Cr, and corners with 4 Cr and 4 Rh (Rh–Te–Rh 127°).", "The formation energy is relative to antiferromagnetic bcc Cr, fcc Rh and trigonal Te."]}, "run_times": {"relaxation_and_ground_state": ["The learned potential PET-OMat, first guess at the structure, which DFT may not use (14 atoms): 9 s on 4 vCPUs (AMD EPYC).", "r²SCAN single point (14 atoms, 32 k-points, spin-polarised): 44 s on 4 vCPUs (Intel Xeon).", "r²SCAN single point, 16 runs (spin-polarised): from 24 s (14 atoms, 180 k-points, light settings) to 4.3 min (56 atoms, 48 k-points, light settings) on 16 vCPUs, summing to 19 min.", "r²SCAN relaxation, 2 runs (spin-polarised, 7 steps): 75 s (14 atoms, 128 k-points) and 94 s (28 atoms, 75 k-points) on 16 vCPUs.", "r²SCAN single point with band energies (14 atoms, 288 k-points, bands at 149 k-points, spin-polarised): 1.9 min on 16 vCPUs (Intel Xeon).", "r²SCAN single point with density of states (14 atoms, 4×4×4 k-mesh, 8×8×8 k-mesh for the density of states, spin-polarised): 23 s on 16 vCPUs (AMD EPYC).", "r²SCAN+SOC single point with density of states (14 atoms, 4×4×4 k-mesh, 8×8×8 k-mesh for the density of states): 1.8 min on 16 vCPUs (Intel Xeon).", "Together these used 7.0 vCPU-hours."]}}